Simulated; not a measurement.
{"formula": "LiSb(BO3)2", "space_group": "P2_1/c", "property": "Bader charges", "method": {"name": "r²SCAN, with Bader's analysis of the density", "program": "our DFT code", "known_error": "In our tests on over 100 crystals, our DFT code's and VASP's mean charges of an element differed by 0.01 e in the median, and by about 0.3 e at most, in perchlorates, where our DFT code's match a calculation with all the electrons."}, "notes": ["A Bader charge is not an oxidation state: in a salt it's usually smaller, and in an alloy it also counts how the atoms share the space.", "Our own script averages the atoms' charges, and gives any maximum of the density on a bond between two like atoms of a non-metal or metalloid to those atoms.", "The values leave out spin–orbit coupling.", "The remaining notes are on the crystal's structure and ground state.", "The gap in r²SCAN is typically 20 to 30% too narrow, by our tests."], "values": {"mean_charges_e": {"Li": 0.92, "Sb": 3.18, "B": 2.43, "O": -1.49}, "mean_basin_volumes_Å3": {"Li": 3.3, "Sb": 8.6, "B": 1.4, "O": 13.9}}, "structure": {"cell": {"a": 4.485, "b": 5.71, "c": 8.7, "beta": 117.87}, "sites": [["Li", "2a", 0, 0, 0], ["Sb", "2d", 0.5, 0, 0.5], ["B", "4e", 0.229, 0.1381, 0.7396], ["O", "4e", 0.0741, 0.6785, 0.9058], ["O", "4e", 0.264, 0.2027, 0.9004], ["O", "4e", 0.5014, 0.5491, 0.7742]], "relaxed_in": "r²SCAN", "starting_structure": "a calculated one from the Open Quantum Materials Database"}, "ground_state": {"method": "r²SCAN", "program": "our DFT code", "energy_above_hull_meV_per_atom": 39, "magnetic_order": "none"}, "run_times": {"this_property": ["Our DFT code, r²SCAN single point with Bader charges (20 atoms, 200 k-points): 13 s on 16 vCPUs (Intel Xeon)."]}}